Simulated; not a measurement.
{"step": "TaF5* + H* → TaF4* + HF*", "face": "TaSi₂(10-12)", "about": "Part of a network of reactions for the thermal atomic layer deposition of TaSi2 on itself. The slab was cut from the crystal at rev-vdW-DF2's lattice (a = 4.800, c = 6.586 Å), and is 7.6 Å thick, with its lowest 52% of atoms held and Si outermost. In rev-vdW-DF2 it had the lowest surface energy of 24 endings of 6 low-index faces that aren't polar, each in its smallest cell, at chemical potentials midway between those of the film's equilibria with its two neighbouring solids. In rev-vdW-DF2's tests of this slab with Cl, CO and an adatom, a finer k-mesh than the energies' moved an energy of adsorption by up to 0.009 eV (0.6%), a wider cell (where the site was the same) by 0.01 eV (0.7%), and more held layers by 0.06 eV (3.8%), where the percentages are of those energies' mean size.", "method": "Plane-wave PAW DFT in our DFT code. rev-vdW-DF2 made the structures and vibrations, from starts that learned potentials proposed, and r²SCAN+rVV10, optB88-vdW and RPBE are single points on those structures. optB88-vdW is close kin to rev-vdW-DF2, so their agreement shows little, and RPBE has no dispersion, so it binds large fragments too weakly. A star marks what is adsorbed. Each fragment is alone in its cell on a clean face, where a film that grows is crowded and rough. Energies are electronic, with no zero-point energy unless they say so. The slab is Ta27Si60, with its lowest 45 atoms held, in a cell of 1.53 nm² by 25 Å, with a dipole correction. Its k-mesh is 2×2 shifted for structures and 3×3 shifted for energies, which are extrapolated from a Gaussian smearing of 0.2 eV. Each energy had a search for lower electronic states. rev-vdW-DF2's also tested for a magnet, and the other methods have spin only where it found one. Wavenumbers are with the slab held still, so by the reduced mass the stretch of a bond to one of its atoms is too low, by up to about half where that atom is much the lighter. Reactants and products are each at their lowest found, and apart, from runs that aren't among those timed here. For a metal complex that any cycle doses, a whole silane, H2, O2, O3 and N2O, that is only among the forms in which it lands from the gas. Atoms count as bonded within 1.22 times the sum of their covalent radii plus 0.1 Å, and hollows of different stacking aren't told apart.", "search": "The learned potential PET-MAD began 18 scans and 40 guesses with the bonds half made, and refined the lowest, which it also tried at 24 other places. Another learned potential climbed from 32 copies of the lowest tops. DFT tried 3 of the lowest paths, and a lower one may exist. Moves between sites and conformers are taken to be faster than the step. One calculator jumped between all these structures, which is the likely cause of any warning on its trajectory's energy.", "known_errors": ["Against 15 barriers of small molecules on Ru, Rh, Ir and NiAl, derived from measurements (three are those of functionals that match molecular beams, one of them RPBE), the mean absolute error was 0.41 eV (46% of the mean size) in rev-vdW-DF2, 0.50 (55%) in r²SCAN+rVV10, 0.35 (39%) in optB88-vdW and 0.16 (18%) in RPBE. On average rev-vdW-DF2 put the 7 from the gas 0.56 eV (77%) too low, the 5 splittings on the surface 0.29 eV (31%) too low and the 3 recombinations 0.28 eV (22%) too high. In rev-vdW-DF2, 29 differences between them of over 0.2 eV (0.87 on average) were 58% off, and 86% had the right sign. So rev-vdW-DF2 missed our pass mark (0.2 eV and 25%, with differences under 50% off and 85% right in sign). RPBE met it. Trends between faces are barely tested. No measured case had a halogen, a precursor or a large ligand, or was on Mo or a silicide.", "In all 26 whole reactions that were checked against tabulated enthalpies (of metal halides, carbonyls and RuO₄), all four methods put the way from the gaseous precursor to the film too far uphill, by a mean 1.6 to 1.9 eV a molecule (47% to 57% of the mean size). Their spread doesn't show this error, and how it's shared among the steps is unknown.", "A random 162 steps were searched again on PET-MAD alone, about three times as hard and from another seed. In rev-vdW-DF2 its top was over 0.1 eV lower (about 14% of a typical barrier) in 24, and that much higher in 11. Only 10 of the lower ones were converged saddles that lead to the products, and those were at most 0.5 eV lower.", "As a test of the program alone, VASP made r²SCAN+rVV10 single points on the same structures for 1099 steps of smaller fragments without spin. Its barriers differed from our DFT code's by a mean 0.004 eV (0.6% of their mean size), and by at most 0.03."], "outcome": "The top is a saddle that was converged on DFT's forces, with a negative curvature along its mode. DFT relaxations from its two sides gave the structures before and after it. Those could stop at 0.05 eV/Å, so either may be a shelf and no true minimum.", "top_above_the_reactants_eV": {"rev-vdW-DF2": 1.61, "r²SCAN+rVV10": 1.76, "optB88-vdW": 1.66, "RPBE": 1.52, "range": "0.24 eV, 15% of their mean size (0.15 eV without RPBE)"}, "reaction_energy_eV": {"rev-vdW-DF2": 0.95, "r²SCAN+rVV10": 1.11, "optB88-vdW": 1.05, "RPBE": 0.82, "range": "0.29 eV, 30% of their mean size (0.16 eV without RPBE)", "signs": "agree"}, "rates": {"about": "By transition-state theory, at kT/h over the highest in free energy of the top and the two sides, with no tunnelling, diffusion or count of equivalent paths. Where two fragments meet, a constant is per site, and is to be multiplied by both coverages. The adsorbate's atoms vibrate harmonically on a rigid slab, with imaginary modes and those under 50 cm⁻¹ raised to that, which understates the entropy of what is loosely bound.", "°C": [200, 300, 400], "forward": {"rev-vdW-DF2_zero_point_change_to_the_top_eV": 0.05, "rev-vdW-DF2_prefactor_over_the_top_at_300_°C_per_s": "6.5e+12", "log10_rate_constant_per_s": {"rev-vdW-DF2": [-4.9, -1.8, 0.4], "r²SCAN+rVV10": [-6.5, -3.1, -0.7], "optB88-vdW": [-5.5, -2.2, 0.1], "RPBE": [-3.9, -1.0, 1.1], "range": [2.6, 2.1, 1.8], "range_without_RPBE": [1.6, 1.3, 1.1]}}, "backward": {"rev-vdW-DF2_zero_point_change_to_the_top_eV": 0.01, "rev-vdW-DF2_prefactor_over_the_top_at_300_°C_per_s": "5.4e+11", "log10_rate_constant_per_s": {"rev-vdW-DF2": [4.7, 5.9, 6.8], "r²SCAN+rVV10": [4.8, 6.0, 6.8], "optB88-vdW": [5.2, 6.3, 7.1], "RPBE": [4.3, 5.6, 6.5], "range": [0.9, 0.7, 0.6], "range_without_RPBE": [0.5, 0.4, 0.3]}}}, "in_rev-vdW-DF2": {"apart": {"TaF5*": "Ta to 1 Si; F to 1 Ta", "H*": "H to 1 Si and 1 Ta", "TaF4*": "Ta to 1 Si and 1 Ta; F to 1 Si", "HF*": "no bond to the slab"}, "along_the_path": {"before": {"eV_against_the_top_on_the_structures_mesh": -1.39, "parting_Ta1–F5_Å": 1.89, "forming_F5–H7_Å": 2.49, "bonded": "Ta to 1 Si; F to 1 Ta; H to 1 Si"}, "top": {"eV_against_the_top_on_the_structures_mesh": 0.0, "parting_Ta1–F5_Å": 3.08, "forming_F5–H7_Å": 0.96, "bonded": "Ta to 1 Si and 1 Ta; F to 1 Ta"}, "after": {"eV_against_the_top_on_the_structures_mesh": -0.01, "parting_Ta1–F5_Å": 3.71, "forming_F5–H7_Å": 0.95, "bonded": "Ta to 1 Si and 1 Ta; F to 1 Ta"}}, "at_the_top": {"bonds_to_the_slab_Å": {"Ta1–Si(s)": [2.55], "Ta1–Ta(s)": [3.47], "F4–Ta(s)": [2.26]}, "own_bonds_Å": {"Ta1–F2": 1.86, "Ta1–F3": 1.87, "Ta1–F4": 2.02, "Ta1–F6": 1.86, "F5–H7": 0.96}, "bader_charge_e": -0.23, "bader_charges_e": {"Ta1": 2.5, "F2": -0.62, "F3": -0.64, "F4": -0.74, "F5": -0.73, "F6": -0.62, "H7": 0.62}, "work_function_eV": {"clean": 4.94, "with_it": 5.32}, "d_band_centre_of_the_bonded_atoms_when_clean_eV": 0.62, "largest_move_of_a_slab_atom_Å": 0.15, "wavenumbers_cm-1": "46i 23 43 63 75 99 105 117 131 171 195 206 276 299 409 439 517 631 657 673 3323", "structure_Å": "Ta1 0.00 0.00 2.33; F2 -0.44 1.61 3.16; F3 1.37 -1.26 2.53; F4 1.50 1.12 1.56; F5 -2.99 0.74 2.30; F6 -1.08 -1.03 3.44; H7 -3.01 1.26 1.49; Ta(s) 1.50 0.87 -0.68; Si(s) -0.92 -0.39 -0.01"}}, "run_times": ["a search for a fragment's poses with the learned potential PET-MAD (93 atoms): 420 s on 16 vCPUs (AMD EPYC).", "a search for a step's saddles with the learned potential PET-MAD (94 atoms): 1,602 s on 16 vCPUs (AMD EPYC).", "rev-vdW-DF2 search for a saddle and its ends in our DFT code, with the learned potential PET-MAD choosing the steps (94 atoms): 1,063 s on 16 vCPUs (AMD EPYC).", "rev-vdW-DF2 relaxation of a slab in our DFT code (87 atoms): 36 s on 16 vCPUs (AMD EPYC).", "rev-vdW-DF2 single point on a slab in our DFT code, with a search for lower electronic states, 3 runs (87 to 94 atoms): 24 to 328 s each on 16 vCPUs (AMD EPYC).", "r²SCAN+rVV10 single point on a slab in our DFT code, with a search for lower electronic states, 2 runs (87 to 94 atoms): 135 to 195 s each on 16 vCPUs (AMD EPYC).", "optB88-vdW single point on a slab in our DFT code, with a search for lower electronic states, 2 runs (87 to 94 atoms): 43 to 76 s each on 16 vCPUs (AMD EPYC).", "RPBE single point on a slab in our DFT code, with a search for lower electronic states, 2 runs (87 to 94 atoms): 48 to 49 s each on 16 vCPUs (AMD EPYC).", "searches for saddles and their ends with a learned potential, and not DFT (94 atoms): 51 s on one shared H100.", "rev-vdW-DF2 force constants of an adsorbate by finite differences in our DFT code, 2 runs (94 atoms): 346 to 437 s each on 16 vCPUs (AMD EPYC)."]}